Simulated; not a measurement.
{"material": "monolayer MoSe₂ on Cu₃Au(111)", "family": "contacts to monolayer semiconductors", "design": {"channel": "MoSe2", "contact": "Cu3Au", "face": null}, "system": "monolayer MoSe₂ on Cu₃Au(111)", "channel": "MoSe₂", "contact": "Cu₃Au", "contact_structure": "L1₂", "contact_face": "(111)", "method": "One unstrained sheet on a slab of the contact, relaxed in r²SCAN+rVV10 by our DFT code, with 0.1 eV of Gaussian smearing, from a structure that the learned potential PET-MAD had chosen and relaxed. The free sheet's HSE06 band edges, with spin–orbit shifts from r²SCAN in VASP, are placed by the electrostatic potential at the sheet's innermost atoms. The values are the cells' weighted mean.", "check_against_measurements": {"summary": "Against published spectra of 18 monolayers on clean conductors (such as those of Bruix et al.), hole barriers were 0.20 eV off (root mean square, and 0.64 at worst), and the change from one channel to another 0.13 eV off, while three monolayer transistors' electron barriers (Xing et al. and Liu et al.) were 0.16 to 0.63 eV under the calculated ones. The change from one contact to another is much less sure: in those spectra it was 0.23 eV off, no better than predicting no change (0.20), and in devices, mostly of thicker flakes that were calculated as one sheet, it was 0.34 eV off against 0.42, a gain that rests on one laboratory's series, with only 5 of 14 large calculated changes measured at half their size or more. One more measured contact gave no result, as its relaxation didn't settle. A later comparison, with one spectrum each of MoSSe, WSSe, PtTe₂, phosphorene, arsenene and PbI₂ (such as that of Sakano et al.), was worse: their hole barriers were 0.38 eV off (0.73 for phosphorene), and a change of channel 0.41 eV, against 0.73 for predicting none. Beyond those, only the dichalcogenides of Mo and W, PtSe₂, InSe and GaSe were compared. The other properties, the metallic compounds and most of the other contacts weren't.", "properties": {"electron barrier": {"bar": "missed, with an error of 0.23 eV in a change of contact in spectra, against 0.20 for predicting no change, though it met the bar in devices and, over all the spectra, for a change of channel", "least_change_taken_as_resolved": "0.45 eV"}, "hole barrier": {"bar": "missed, with an error of 0.23 eV in a change of contact in spectra, against 0.20 for predicting no change, though it met the bar in devices and, over all the spectra, for a change of channel", "least_change_taken_as_resolved": "0.45 eV"}}, "failed": {"a barrier's change between two contacts, against spectra": "an error in a change of 0.23 eV, against a bar of 0.40 and 0.20 for predicting no change, though it beat that against devices"}}, "limits": "This is an ideal, clean and static contact to an undoped sheet, unlike a metal that is evaporated straight onto one. The free sheet's edges are moved rigidly, which leaves out the contact's screening of the gap and the mixing of their states. Barriers read from transistors can be far lower. Only pure Fe, Co and Ni have spin, and no charge density wave is looked for. The sheet can shift one thin slab's work function by up to about 0.3 eV.", "caution": "Some of these results are doubtful; see the notes after them.", "definitions": "The electron barrier is the sheet's conduction edge less the Fermi level, and the hole barrier the Fermi level less its valence edge. The spacing is between the two facing planes of atoms. The work of separation parts the two without letting either relax.", "free_sheet": {"structure": "2H", "lattice_A": [3.304, 3.304], "ionisation_energy_eV": 5.622, "electron_affinity_eV": 3.817}, "values": {"electron_barrier_eV": 0.614, "hole_barrier_eV": 1.191, "work_function_of_slab_underside_eV": 5.194, "vacuum_level_change_on_adding_sheet_eV": -0.773, "rigid_work_of_separation_J_per_m2": 0.689, "spacing_between_outer_planes_A": 2.705}, "cells": [{"contact_thickness": "5 planes", "contact_strains": [-0.0399, -0.0399], "area_A2": 66.16, "weight": 0.5, "values": {"electron_barrier_eV": 0.617, "hole_barrier_eV": 1.188, "work_function_of_slab_underside_eV": 5.209, "vacuum_level_change_on_adding_sheet_eV": -0.784, "rigid_work_of_separation_J_per_m2": 0.682, "spacing_between_outer_planes_A": 2.72}, "largest_force_eV_per_A": 0.019, "structure_from_learned_potential": {"cell_A": [[-1.652, 8.583, 0.0], [-6.607, -5.722, 0.0], [0.0, 0.0, 29.168]], "symbols": ["Mo", "Se", "Se", "Mo", "Se", "Se", "Mo", "Se", "Se", "Mo", "Se", "Se", "Mo", "Se", "Se", "Mo", "Se", "Se", "Mo", "Se", "Se", "Au", "Au", "Au", "Cu", "Cu", "Cu", "Cu", "Cu", "Cu", "Cu", "Cu", "Cu", "Au", "Au", "Au", "Cu", "Cu", "Cu", "Cu", "Cu", "Cu", "Cu", "Cu", "Cu", "Au", "Au", "Au", "Cu", "Cu", "Cu", "Cu", "Cu", "Cu", "Cu", "Cu", "Cu", "Au", "Au", "Au", "Cu", "Cu", "Cu", "Cu", "Cu", "Cu", "Cu", "Cu", "Cu", "Au", "Au", "Au", "Cu", "Cu", "Cu", "Cu", "Cu", "Cu", "Cu", "Cu", "Cu"], "positions_A": [[-13.086, 0.077, 20.498], [-13.087, 1.987, 22.168], [-13.084, 1.988, 18.882], [-14.74, 2.944, 20.497], [-14.738, 4.857, 22.147], [-14.732, 4.838, 18.829], [-11.429, 2.942, 20.501], [-11.434, 4.856, 22.148], [-11.438, 4.835, 18.837], [-13.086, 5.804, 20.476], [-13.079, 7.707, 22.149], [-13.089, 7.725, 18.833], [-8.129, 2.941, 20.473], [-8.136, 4.841, 22.149], [-8.116, 4.857, 18.827], [-9.78, 5.8, 20.477], [-9.785, 7.702, 22.15], [-9.765, 7.706, 18.832], [-11.43, 8.662, 20.478], [-11.423, 10.566, 22.149], [-11.446, 10.571, 18.835], [0.002, 0.002, 16.048], [-3.302, 3.816, 16.056], [-4.951, -0.953, 16.075], [-5.788, 3.364, 15.996], [-7.443, -1.391, 16.054], [-2.466, -0.482, 16.043], [-6.601, 0.966, 16.048], [-1.674, 1.888, 15.996], [-3.326, -2.89, 16.055], [-4.091, 1.423, 16.024], [-5.796, -3.339, 16.08], [-2.446, 6.193, 15.99], [-5.506, 1.907, 13.805], [-0.551, 2.861, 13.805], [-2.202, -1.907, 13.805], [-3.028, 2.384, 13.833], [-4.68, -2.384, 13.833], [-7.984, 1.43, 13.833], [-3.854, 0.0, 13.833], [-7.158, 3.815, 13.833], [-2.202, 4.768, 13.833], [-1.376, 0.477, 13.833], [-4.68, 4.292, 13.833], [-6.332, -0.477, 13.833], [-2.753, 0.954, 11.6], [-4.405, -3.815, 11.6], [-1.101, 5.722, 11.6], [-0.275, 1.43, 11.599], [-3.579, 5.245, 11.599], [-5.231, 0.477, 11.599], [-2.753, 7.63, 11.599], [-4.405, 2.861, 11.599], [-6.057, -1.907, 11.599], [-6.883, 2.384, 11.599], [-1.927, 3.338, 11.599], [-3.579, -1.43, 11.599], [-1.652, 8.583, 9.404], [-3.304, 3.815, 9.404], [-4.956, -0.954, 9.404], [-5.781, 3.338, 9.349], [-0.826, 4.292, 9.349], [-2.478, -0.477, 9.349], [-6.607, 0.954, 9.349], [-1.652, 1.907, 9.349], [-3.304, -2.861, 9.349], [-4.13, 1.43, 9.349], [-5.781, -3.338, 9.349], [-2.478, 6.199, 9.349], [-5.506, 1.907, 7.0], [-0.551, 2.861, 7.0], [-2.202, -1.907, 7.0], [-3.028, 2.384, 7.182], [-4.68, -2.384, 7.182], [-1.376, 7.153, 7.182], [-3.854, 0.0, 7.182], [-5.506, -4.768, 7.182], [-2.202, 4.768, 7.182], [-1.376, 0.477, 7.182], [-4.68, 4.292, 7.182], [-6.332, -0.477, 7.182]]}, "structure_after_dft": {"cell_A": [[-1.652, 8.583, 0.0], [-6.607, -5.722, 0.0], [0.0, 0.0, 29.168]], "symbols": ["Mo", "Se", "Se", "Mo", "Se", "Se", "Mo", "Se", "Se", "Mo", "Se", "Se", "Mo", "Se", "Se", "Mo", "Se", "Se", "Mo", "Se", "Se", "Au", "Au", "Au", "Cu", "Cu", "Cu", "Cu", "Cu", "Cu", "Cu", "Cu", "Cu", "Au", "Au", "Au", "Cu", "Cu", "Cu", "Cu", "Cu", "Cu", "Cu", "Cu", "Cu", "Au", "Au", "Au", "Cu", "Cu", "Cu", "Cu", "Cu", "Cu", "Cu", "Cu", "Cu", "Au", "Au", "Au", "Cu", "Cu", "Cu", "Cu", "Cu", "Cu", "Cu", "Cu", "Cu", "Au", "Au", "Au", "Cu", "Cu", "Cu", "Cu", "Cu", "Cu", "Cu", "Cu", "Cu"], "positions_A": [[-13.076, 0.088, 20.455], [-13.079, 1.996, 22.116], [-13.079, 1.993, 18.822], [-14.73, 2.947, 20.45], [-14.733, 4.867, 22.084], [-14.722, 4.84, 18.753], [-11.427, 2.948, 20.455], [-11.428, 4.864, 22.094], [-11.433, 4.842, 18.767], [-13.076, 5.812, 20.428], [-13.068, 7.713, 22.094], [-13.084, 7.735, 18.766], [-8.121, 2.948, 20.413], [-8.129, 4.844, 22.087], [-8.105, 4.872, 18.756], [-9.774, 5.806, 20.43], [-9.778, 7.71, 22.093], [-9.757, 7.709, 18.764], [-11.423, 8.667, 20.43], [-11.413, 10.575, 22.086], [-11.446, 10.577, 18.761], [-0.004, -0.001, 16.036], [-3.305, 3.814, 16.05], [-4.954, -0.956, 16.093], [-5.796, 3.368, 16.006], [-7.444, -1.391, 16.073], [-2.469, -0.487, 16.06], [-6.603, 0.968, 16.063], [-1.68, 1.883, 16.003], [-3.33, -2.891, 16.07], [-4.094, 1.42, 16.035], [-5.806, -3.341, 16.113], [-2.444, 6.19, 15.998], [-5.506, 1.907, 13.83], [-0.551, 2.861, 13.83], [-2.202, -1.907, 13.83], [-3.028, 2.384, 13.834], [-4.68, -2.384, 13.834], [-7.984, 1.43, 13.834], [-3.854, 0.0, 13.834], [-7.158, 3.815, 13.834], [-2.202, 4.768, 13.834], [-1.376, 0.477, 13.834], [-4.68, 4.292, 13.834], [-6.332, -0.477, 13.834], [-2.753, 0.954, 11.611], [-4.405, -3.815, 11.611], [-1.101, 5.722, 11.611], [-0.275, 1.43, 11.623], [-3.579, 5.245, 11.623], [-5.231, 0.477, 11.623], [-2.753, 7.63, 11.623], [-4.405, 2.861, 11.623], [-6.057, -1.907, 11.623], [-6.883, 2.384, 11.623], [-1.927, 3.338, 11.623], [-3.579, -1.43, 11.623], [-1.652, 8.583, 9.435], [-3.304, 3.815, 9.435], [-4.956, -0.954, 9.435], [-5.781, 3.338, 9.385], [-0.826, 4.292, 9.385], [-2.478, -0.477, 9.385], [-6.607, 0.954, 9.385], [-1.652, 1.907, 9.385], [-3.304, -2.861, 9.385], [-4.13, 1.43, 9.385], [-5.781, -3.338, 9.385], [-2.478, 6.199, 9.385], [-5.506, 1.907, 7.079], [-0.551, 2.861, 7.079], [-2.202, -1.907, 7.079], [-3.028, 2.384, 7.209], [-4.68, -2.384, 7.209], [-1.376, 7.153, 7.209], [-3.854, 0.0, 7.209], [-5.506, -4.768, 7.209], [-2.202, 4.768, 7.209], [-1.376, 0.477, 7.209], [-4.68, 4.292, 7.209], [-6.332, -0.477, 7.209]]}}, {"contact_thickness": "6 planes", "contact_strains": [-0.0399, -0.0399], "area_A2": 66.16, "weight": 0.5, "values": {"electron_barrier_eV": 0.611, "hole_barrier_eV": 1.194, "work_function_of_slab_underside_eV": 5.18, "vacuum_level_change_on_adding_sheet_eV": -0.762, "rigid_work_of_separation_J_per_m2": 0.697, "spacing_between_outer_planes_A": 2.689}, "largest_force_eV_per_A": 0.033, "structure_from_learned_potential": {"cell_A": [[-1.652, 8.583, 0.0], [-6.607, -5.722, 0.0], [0.0, 0.0, 31.407]], "symbols": ["Mo", "Se", "Se", "Mo", "Se", "Se", "Mo", "Se", "Se", "Mo", "Se", "Se", "Mo", "Se", "Se", "Mo", "Se", "Se", "Mo", "Se", "Se", "Au", "Au", "Au", "Cu", "Cu", "Cu", "Cu", "Cu", "Cu", "Cu", "Cu", "Cu", "Au", "Au", "Au", "Cu", "Cu", "Cu", "Cu", "Cu", "Cu", "Cu", "Cu", "Cu", "Au", "Au", "Au", "Cu", "Cu", "Cu", "Cu", "Cu", "Cu", "Cu", "Cu", "Cu", "Au", "Au", "Au", "Cu", "Cu", "Cu", "Cu", "Cu", "Cu", "Cu", "Cu", "Cu", "Au", "Au", "Au", "Cu", "Cu", "Cu", "Cu", "Cu", "Cu", "Cu", "Cu", "Cu", "Au", "Au", "Au", "Cu", "Cu", "Cu", "Cu", "Cu", "Cu", "Cu", "Cu", "Cu"], "positions_A": [[-13.084, 0.076, 22.737], [-13.085, 1.986, 24.407], [-13.082, 1.987, 21.12], [-14.738, 2.942, 22.736], [-14.736, 4.855, 24.387], [-14.73, 4.837, 21.069], [-11.427, 2.941, 22.74], [-11.432, 4.854, 24.388], [-11.435, 4.835, 21.078], [-13.084, 5.804, 22.716], [-13.077, 7.706, 24.389], [-13.087, 7.724, 21.073], [-8.126, 2.94, 22.713], [-8.133, 4.84, 24.389], [-8.115, 4.857, 21.067], [-9.777, 5.799, 22.717], [-9.783, 7.702, 24.39], [-9.764, 7.705, 21.072], [-11.428, 8.662, 22.718], [-11.422, 10.565, 24.389], [-11.443, 10.57, 21.075], [0.001, 0.002, 18.287], [-3.302, 3.816, 18.295], [-4.951, -0.953, 18.313], [-5.789, 3.364, 18.233], [-7.442, -1.392, 18.292], [-2.467, -0.482, 18.282], [-6.601, 0.967, 18.287], [-1.674, 1.889, 18.233], [-3.325, -2.889, 18.292], [-4.093, 1.424, 18.261], [-5.796, -3.338, 18.32], [-2.446, 6.193, 18.228], [-5.506, 1.907, 16.038], [-0.551, 2.861, 16.038], [-2.202, -1.907, 16.038], [-3.028, 2.384, 16.072], [-4.68, -2.384, 16.072], [-7.984, 1.43, 16.072], [-3.854, 0.0, 16.072], [-7.158, 3.815, 16.072], [-2.202, 4.768, 16.072], [-1.376, 0.477, 16.072], [-4.68, 4.292, 16.072], [-6.332, -0.477, 16.072], [-2.753, 0.954, 13.843], [-4.405, -3.815, 13.843], [-1.101, 5.722, 13.843], [-0.275, 1.43, 13.829], [-3.579, 5.245, 13.829], [-5.231, 0.477, 13.829], [-2.753, 7.63, 13.829], [-4.405, 2.861, 13.829], [-6.057, -1.907, 13.829], [-6.883, 2.384, 13.829], [-1.927, 3.338, 13.829], [-3.579, -1.43, 13.829], [-1.652, 8.583, 11.598], [-3.304, 3.815, 11.598], [-4.956, -0.954, 11.598], [-5.781, 3.338, 11.614], [-0.826, 4.292, 11.614], [-2.478, -0.477, 11.614], [-6.607, 0.954, 11.614], [-1.652, 1.907, 11.614], [-3.304, -2.861, 11.614], [-4.13, 1.43, 11.614], [-5.781, -3.338, 11.614], [-2.478, 6.199, 11.614], [-5.506, 1.907, 9.417], [-0.551, 2.861, 9.417], [-2.202, -1.907, 9.417], [-3.028, 2.384, 9.35], [-4.68, -2.384, 9.35], [-1.376, 7.153, 9.35], [-3.854, 0.0, 9.35], [-5.506, -4.768, 9.35], [-2.202, 4.768, 9.35], [-1.376, 0.477, 9.35], [-4.68, 4.292, 9.35], [-6.332, -0.477, 9.35], [-2.753, 0.954, 7.0], [-6.057, 4.768, 7.0], [-1.101, 5.722, 7.0], [-0.275, 1.43, 7.189], [-3.579, 5.245, 7.189], [-5.231, 0.477, 7.189], [-2.753, 7.63, 7.189], [-4.405, 2.861, 7.189], [-6.057, -1.907, 7.189], [-6.883, 2.384, 7.189], [-1.927, 3.338, 7.189], [-3.579, -1.43, 7.189]]}, "structure_after_dft": {"cell_A": [[-1.652, 8.583, 0.0], [-6.607, -5.722, 0.0], [0.0, 0.0, 31.407]], "symbols": ["Mo", "Se", "Se", "Mo", "Se", "Se", "Mo", "Se", "Se", "Mo", "Se", "Se", "Mo", "Se", "Se", "Mo", "Se", "Se", "Mo", "Se", "Se", "Au", "Au", "Au", "Cu", "Cu", "Cu", "Cu", "Cu", "Cu", "Cu", "Cu", "Cu", "Au", "Au", "Au", "Cu", "Cu", "Cu", "Cu", "Cu", "Cu", "Cu", "Cu", "Cu", "Au", "Au", "Au", "Cu", "Cu", "Cu", "Cu", "Cu", "Cu", "Cu", "Cu", "Cu", "Au", "Au", "Au", "Cu", "Cu", "Cu", "Cu", "Cu", "Cu", "Cu", "Cu", "Cu", "Au", "Au", "Au", "Cu", "Cu", "Cu", "Cu", "Cu", "Cu", "Cu", "Cu", "Cu", "Au", "Au", "Au", "Cu", "Cu", "Cu", "Cu", "Cu", "Cu", "Cu", "Cu", "Cu"], "positions_A": [[-13.073, 0.087, 22.658], [-13.076, 1.996, 24.319], [-13.077, 1.993, 21.028], [-14.729, 2.948, 22.653], [-14.73, 4.868, 24.286], [-14.718, 4.839, 20.955], [-11.423, 2.949, 22.657], [-11.425, 4.864, 24.296], [-11.43, 4.842, 20.968], [-13.073, 5.813, 22.63], [-13.065, 7.713, 24.297], [-13.082, 7.736, 20.966], [-8.118, 2.948, 22.614], [-8.127, 4.844, 24.289], [-8.101, 4.874, 20.958], [-9.772, 5.807, 22.632], [-9.776, 7.709, 24.296], [-9.754, 7.709, 20.964], [-11.42, 8.666, 22.631], [-11.409, 10.574, 24.288], [-11.445, 10.577, 20.963], [-0.004, -0.001, 18.268], [-3.304, 3.815, 18.282], [-4.954, -0.955, 18.328], [-5.796, 3.368, 18.235], [-7.444, -1.389, 18.309], [-2.467, -0.49, 18.292], [-6.6, 0.971, 18.295], [-1.68, 1.882, 18.234], [-3.33, -2.892, 18.306], [-4.093, 1.42, 18.268], [-5.808, -3.34, 18.346], [-2.443, 6.191, 18.227], [-5.506, 1.907, 16.061], [-0.551, 2.861, 16.061], [-2.202, -1.907, 16.061], [-3.028, 2.384, 16.073], [-4.68, -2.384, 16.073], [-7.984, 1.43, 16.073], [-3.854, 0.0, 16.073], [-7.158, 3.815, 16.073], [-2.202, 4.768, 16.073], [-1.376, 0.477, 16.073], [-4.68, 4.292, 16.073], [-6.332, -0.477, 16.073], [-2.753, 0.954, 13.86], [-4.405, -3.815, 13.86], [-1.101, 5.722, 13.86], [-0.275, 1.43, 13.854], [-3.579, 5.245, 13.854], [-5.231, 0.477, 13.854], [-2.753, 7.63, 13.854], [-4.405, 2.861, 13.854], [-6.057, -1.907, 13.854], [-6.883, 2.384, 13.854], [-1.927, 3.338, 13.854], [-3.579, -1.43, 13.854], [-1.652, 8.583, 11.632], [-3.304, 3.815, 11.632], [-4.956, -0.954, 11.632], [-5.781, 3.338, 11.644], [-0.826, 4.292, 11.644], [-2.478, -0.477, 11.644], [-6.607, 0.954, 11.644], [-1.652, 1.907, 11.644], [-3.304, -2.861, 11.644], [-4.13, 1.43, 11.644], [-5.781, -3.338, 11.644], [-2.478, 6.199, 11.644], [-5.506, 1.907, 9.456], [-0.551, 2.861, 9.456], [-2.202, -1.907, 9.456], [-3.028, 2.384, 9.404], [-4.68, -2.384, 9.404], [-1.376, 7.153, 9.404], [-3.854, 0.0, 9.404], [-5.506, -4.768, 9.404], [-2.202, 4.768, 9.404], [-1.376, 0.477, 9.404], [-4.68, 4.292, 9.404], [-6.332, -0.477, 9.404], [-2.753, 0.954, 7.109], [-6.057, 4.768, 7.109], [-1.101, 5.722, 7.109], [-0.275, 1.43, 7.236], [-3.579, 5.245, 7.236], [-5.231, 0.477, 7.236], [-2.753, 7.63, 7.236], [-4.405, 2.861, 7.236], [-6.057, -1.907, 7.236], [-6.883, 2.384, 7.236], [-1.927, 3.338, 7.236], [-3.579, -1.43, 7.236]]}}], "notes_on_the_results": {"notes": ["some of the sheet's atoms lie about a bond's length from the contact's, so mixed states may lie in its gap"]}, "run_times": ["starting structure from the learned potential PET-MAD, 2 runs (81 to 93 atoms): 23 to 47 s each on 16 vCPUs (Intel Xeon).", "r²SCAN+rVV10 relaxation in our DFT code, 2 runs (81 to 93 atoms): 820 to 1,026 s each on 16 vCPUs (AMD EPYC).", "r²SCAN+rVV10 single point in our DFT code, 2 runs (81 to 93 atoms): 251 to 312 s each on 60 vCPUs (AMD EPYC).", "r²SCAN+rVV10 single points on the whole and its two parts in our DFT code, 2 runs (81 to 93 atoms): 371 to 684 s each on 16 vCPUs (AMD EPYC)."]}